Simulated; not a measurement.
{"formula": "Cs2Sr2BiSb", "space_group": "P4mm", "property": "phonon spectrum", "method": {"name": "harmonic phonons by finite displacements in r²SCAN+rVV10", "program": "The DFT code for the forces and phonopy 4.13 for the interpolation, with our own scripts for the force constants and sums", "known_error": "In our tests of r²SCAN on insulators without moments, the highest optical frequency at Γ, without any longitudinal shift, was typically 1.3% from the measured one (91 crystals) and the entropy at 298 K 1.2% (62), with nine in ten within about 6 and 4%, but one soft polar mode was 30% too low."}, "notes": ["The force constants are from frozen waves at 6 distinct wavevectors, on a superlattice that is at least 11 Å across.", "The LO–TO splitting is from Born charges and ε∞ found by perturbation theory with r²SCAN.", "The optical frequencies at Γ are without the shift of the longitudinal modes.", "The sums over the modes are given whether or not the crystal survives to each temperature, and leave out anharmonicity and thermal expansion.", "An instability between the calculated wavevectors could be missed, as could a weak one to a uniform strain.", "The Debye temperature is that of a Debye spectrum with the same mean frequency, and can lie far from the usual one, which rests on the sound waves.", "The dispersion's lines are in the reciprocal axes of the conventional cell, and run from Γ up to the wave that doubles the primitive cell. A point with * is interpolated, which is least sure for the lowest branches, and can make a real mode imaginary. At ζ = 0 the longitudinal modes have their shift for that direction.", "The vibrations are calculated without spin–orbit coupling, which can shift them with such heavy atoms.", "The remaining notes are on the crystal's structure and ground state.", "Without spin–orbit coupling, the gap in r²SCAN+rVV10 of a compound of Pb, Bi or Po can be far wider than the real one, as it is in PbTe and Bi₂Te₃.", "With spin–orbit coupling a gap in r²SCAN+rVV10 is usually too narrow, so it needn't be nearer the real one than the gap without."], "values": {"has_imaginary_modes": false, "highest_frequency_cm-1": 153, "optical_frequencies_at_gamma_cm-1": [34, 34, 39, 39, 58, 62, 62, 67, 83, 84, 117, 117, 123, 137, 137], "highest_longitudinal_frequency_at_gamma_cm-1": 142, "frequencies_at_zone_boundary_cm-1": {"Z": [13, 13, 27, 27, 42, 42, 42, 49, 58, 62, 62, 84, 92, 117, 117, 132, 136, 136], "M": [22, 22, 47, 47, 49, 50, 50, 52, 61, 72, 87, 87, 88, 90, 111, 111, 150, 153], "A": [29, 29, 37, 37, 39, 42, 54, 54, 71, 82, 87, 87, 88, 90, 111, 111, 146, 150], "R": [31, 33, 34, 34, 37, 38, 46, 56, 57, 62, 86, 86, 104, 109, 122, 128, 130, 131], "X": [31, 33, 37, 39, 39, 41, 45, 56, 59, 63, 80, 81, 103, 109, 122, 131, 131, 131]}, "dispersion_cm-1": {"(ζ, 0, 0)": {"ζ = 0": [0, 0, 0, 34, 38, 39, 42, 58, 62, 62, 67, 83, 84, 117, 123, 132, 137, 142], "ζ = 1/8*": [10, 12, 19, 34, 38, 38, 42, 57, 62, 65, 67, 82, 85, 118, 122, 132, 136, 141], "ζ = 1/4*": [20, 22, 32, 36, 38, 39, 44, 56, 60, 66, 72, 82, 89, 118, 119, 131, 134, 138], "ζ = 3/8*": [28, 31, 35, 36, 39, 43, 46, 56, 58, 65, 78, 81, 97, 113, 121, 130, 132, 134], "ζ = 1/2": [31, 33, 37, 39, 39, 41, 45, 56, 59, 63, 80, 81, 103, 109, 122, 131, 131, 131]}, "(ζ, ζ, 0)": {"ζ = 0": [0, 0, 0, 34, 38, 39, 42, 58, 62, 62, 67, 83, 84, 117, 123, 132, 137, 142], "ζ = 1/8*": [13, 16, 25, 32, 37, 40, 45, 57, 65, 65, 67, 82, 85, 116, 120, 132, 134, 143], "ζ = 1/4*": [25, 26, 34, 34, 38, 43, 54, 55, 65, 71, 72, 83, 87, 111, 116, 120, 140, 146], "ζ = 3/8*": [23, 24, 41, 44, 45, 46, 52, 56, 62, 72, 80, 86, 88, 99, 112, 113, 147, 151], "ζ = 1/2": [22, 22, 47, 47, 49, 50, 50, 52, 61, 72, 87, 87, 88, 90, 111, 111, 150, 153]}, "(0, 0, ζ)": {"ζ = 0": [0, 0, 0, 34, 34, 39, 39, 58, 62, 62, 76, 84, 85, 117, 117, 131, 137, 137], "ζ = 1/8*": [4, 4, 11, 32, 32, 40, 40, 58, 62, 62, 72, 84, 87, 117, 117, 131, 137, 137], "ζ = 1/4*": [8, 8, 23, 30, 30, 41, 41, 58, 62, 62, 65, 84, 90, 117, 117, 131, 137, 137], "ζ = 3/8*": [11, 11, 28, 28, 34, 42, 42, 56, 58, 62, 62, 84, 91, 117, 117, 132, 136, 136], "ζ = 1/2": [13, 13, 27, 27, 42, 42, 42, 49, 58, 62, 62, 84, 92, 117, 117, 132, 136, 136]}}, "density_of_states": {"bin_width_cm-1": 10, "percent_of_modes": [0, 1, 10, 15, 12, 8, 9, 4, 11, 3, 2, 9, 5, 6, 5, 0]}, "mean_frequency_cm-1": 73, "mean_frequency_by_element_cm-1": {"Cs": 42, "Sr": 105, "Bi": 61, "Sb": 83}, "debye_temperature_of_the_mean_frequency_K": 140, "widest_gap_cm-1": 0, "zero_point_energy_meV_per_atom": 13.6, "vibrational_free_energy_meV_per_atom": {"50 K": 10, "100 K": -1, "200 K": -40, "298 K": -91, "600 K": -293, "1000 K": -621}, "vibrational_entropy_J_per_K_mol_atoms": {"50 K": 14.8, "100 K": 28.8, "200 K": 45.1, "298 K": 54.8, "600 K": 72.2, "1000 K": 84.9}, "isochoric_heat_capacity_J_per_K_mol_atoms": {"50 K": 17.3, "100 K": 22.4, "200 K": 24.2, "298 K": 24.6, "600 K": 24.9, "1000 K": 24.9}, "isochoric_specific_heat_at_298_K_J_per_g_K": 0.191, "mean_on_site_force_constant_N_per_m": {"Cs": 16, "Sr": 63, "Bi": 54, "Sb": 57}, "rms_displacement_along_one_axis_at_298_K_Å": {"Cs": 0.21, "Sr": 0.138, "Bi": 0.141, "Sb": 0.139}, "rms_displacement_along_one_axis_at_0_K_Å": {"Cs": 0.058, "Sr": 0.048, "Bi": 0.041, "Sb": 0.045}, "rms_displacement_by_axis_at_298_K_Å": {"Cs": {"c": 0.166, "perpendicular to c": 0.228}, "Sr": {"c": 0.159, "perpendicular to c": 0.126}, "Bi": {"c": 0.142, "perpendicular to c": 0.14}, "Sb": {"c": 0.142, "perpendicular to c": 0.138}}}, "structure": {"cell": {"a": 5.705, "c": 8.874}, "sites": [["Cs", "1a", 0, 0, 0], ["Cs", "1b", 0.5, 0.5, 0.2612], ["Sr", "2c", 0.5, 0, 0.6353], ["Bi", "1a", 0, 0, 0.4329], ["Sb", "1b", 0.5, 0.5, 0.8273]], "relaxed_in": "r²SCAN+rVV10", "starting_structure": "a calculated one from the Open Quantum Materials Database"}, "ground_state": {"method": "r²SCAN+rVV10", "program": "dft", "energy_above_hull_meV_per_atom": 0, "magnetic_order": "none"}, "notes_on_the_results": {"notes": ["The zone's boundary is listed only where a wave doubles the cell. The softest mode there has 36% of its kinetic energy on Bi, 29% on Sr, 20% on Sb and 15% on Cs, and moves the atoms mostly perpendicular to c.", "The spectrum has no gap wider than 6 cm⁻¹."]}, "run_times": {"this_property": ["r²SCAN+rVV10 single point (6 atoms, 128 k-points): 31 s on 4 vCPUs (Intel Xeon).", "r²SCAN+rVV10 single point, 33 runs: from 6 s (6 atoms, 128 k-points) to 53 s (12 atoms, 64 k-points) on 16 vCPUs, summing to 11 min.", "r²SCAN DFPT permittivity and Born charges with their ground state (6 atoms, 75 k-points, further k-points of its own for the field's response): 98 s on 4 vCPUs (Intel Xeon).", "phonopy, phonon spectrum and thermal properties from given force constants (6 atoms): 2 s on 4 vCPUs (AMD EPYC).", "phonopy, phonon density of states from given force constants (6 atoms): 2 s on 4 vCPUs (AMD EPYC).", "phonopy, phonon dispersion from given force constants (6 atoms): 2 s on 4 vCPUs (AMD EPYC).", "Together these used 3.1 vCPU-hours."]}}